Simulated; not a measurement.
{"formula": "RaU(PO4)2", "space_group": "C2/c", "property": "electric field gradients and quadrupole couplings", "method": {"name": "r²SCAN+U (U = 1 eV on uranium)", "program": "dft", "known_error": "In our tests on 74 crystals, none a known magnet or with a U, 83 quadrupole couplings lay typically 10% from the measured ones, but small ones can be far off, and in four salts with nearly degenerate d orbitals Fe's Mössbauer splittings were mostly 1.6 to 3 times too large."}, "notes": ["The gradients are for atoms at rest. Vzz is the tensor's principal value of largest size. A coupling is the size of eQVzz/h, for the isotope's tabulated quadrupole moment Q (Stone, IAEA, INDC(NDS)-0833, 2021). A site's number counts its element's sites in the structure's order.", "Spin–orbit coupling is left out, which can move the gradients at and beside U. In our tests it moved some heavy elements' by next to nothing, and Bi's in Bi₂Se₃ by over half.", "We haven't compared a gradient at Ra with measurement, so the known error doesn't cover it.", "The remaining notes are on the crystal's structure and ground state.", "Nearly all the compounds of Ra from which the hull is built are copies of like elements' compounds, so a missing competing phase is likelier than usual.", "The ground state's moments on uranium are the spins alone, without the orbital moments that spin–orbit coupling brings. The real moments on uranium, and their order, may be quite different, or they may vanish.", "In our tests on UO₂, CeO₂ and CeF₃, the gap in r²SCAN+U was about 1 to 3 eV too narrow (against the measured gaps in Chen and Kaltsoyannis, J. Phys. Chem. C 126, 11426, 2022; Lukens et al., Chemical Science, 2023; and Itoh et al., Journal of Luminescence, 2009).", "With spin–orbit coupling a gap in r²SCAN+U is usually too narrow, so it needn't be nearer the real one than the gap without.", "r²SCAN+U can choose the wrong magnetic order, or give one to a crystal that really has none."], "caution": "The crystal's structure or ground state is in some doubt; see the notes after the results.", "values": {"sites": {"Ra": {"Vzz_1e21_V_per_m2": -20.0, "asymmetry": 0.59}, "U": {"Vzz_1e21_V_per_m2": null}, "P": {"Vzz_1e21_V_per_m2": -0.88, "asymmetry": 0.5}, "O1": {"Vzz_1e21_V_per_m2": 7.45, "asymmetry": 0.53, "Vzz_axis": "towards a neighbouring P", "isotope": "17O", "quadrupole_coupling_size_MHz": 4.61, "highest_NQR_line_MHz": 1.32}, "O2": {"Vzz_1e21_V_per_m2": 8.38, "asymmetry": 0.2, "Vzz_axis": "towards a neighbouring P", "isotope": "17O", "quadrupole_coupling_size_MHz": 5.19, "highest_NQR_line_MHz": 1.54}, "O3": {"Vzz_1e21_V_per_m2": 7.82, "asymmetry": 0.35, "Vzz_axis": "towards a neighbouring P", "isotope": "17O", "quadrupole_coupling_size_MHz": 4.84, "highest_NQR_line_MHz": 1.42}, "O4": {"Vzz_1e21_V_per_m2": 7.37, "asymmetry": 0.22, "Vzz_axis": "towards a neighbouring P", "isotope": "17O", "quadrupole_coupling_size_MHz": 4.56, "highest_NQR_line_MHz": 1.36}}}, "structure": {"cell": {"a": 13.04, "b": 5.431, "c": 9.497, "beta": 102.86}, "sites": [["Ra", "4c", 0.25, 0.25, 0], ["U", "4e", 0, 0.1826, 0.25], ["P", "8f", 0.0874, 0.2606, 0.612], ["O", "8f", 0.0283, 0.1839, 0.9086], ["O", "8f", 0.1078, 0.4871, 0.1862], ["O", "8f", 0.1197, 0.2786, 0.4652], ["O", "8f", 0.1498, 0.0525, 0.7045]], "relaxed_in": "r²SCAN+U (U = 1 eV on uranium)", "starting_structure": "a guess, made by putting other elements into another crystal's structure, with its cell estimated from like compounds, by learned potentials and a fit to DFT's volumes"}, "ground_state": {"method": "r²SCAN+U", "program": "dft", "energy_above_hull_meV_per_atom": 0, "magnetic_order": "ferromagnetic", "kind_of_order_is_decided_in_this_method": false}, "notes_on_the_results": {"notes": ["In 10²¹ V/m², Vzz comes out as +26.2 (asymmetry 0.26) at U. That isn't given as a value, since the f shell may be partly filled, and this calculation can't be relied on for which of its orbitals are filled.", "By Löwdin's projections, O1's p orbital along the axis of Vzz holds 1.56 electrons, and the two across it 1.75 each on average; O2's p orbital along the axis of Vzz holds 1.53 electrons, and the two across it 1.75 each on average; O3's p orbital along the axis of Vzz holds 1.54 electrons, and the two across it 1.74 each on average. These counts move charge from anions to cations, so they compare only between sites with like neighbours, and to about 0.03 electron. In our tests such counts followed large changes of a gradient, but not always those of about 10%.", "The gradients are those of the magnetic state, whose order, uneven filling of the orbitals or slight distortion can give a site a gradient or an asymmetry that the structure's symmetry forbids. Where it makes a site's atoms differ, the largest is given. Vzz runs from −0.88 to −0.64 at P. An NQR line leaves out the hyperfine field of that order, which would split it.", "The remaining notes are on the crystal's structure and ground state.", "The magnetic order is undecided, since the lowest states are too close to rank with confidence.", "An order of the f orbitals shifts atoms by up to 0.03 Å, which is averaged out in the structure that is given.", "The electrons with a U may settle in several states, and this is the lowest that a search found in this cell."]}, "run_times": {"this_property": ["r²SCAN+U single point with electric field gradients (24 atoms, 120 k-points, spin-polarised): 2.1 min on 16 vCPUs (Intel Xeon).", "r²SCAN+U single point (24 atoms, 120 k-points, spin-polarised): 2.2 min on 16 vCPUs (Intel Xeon).", "Together these used 69 vCPU-minutes."]}}